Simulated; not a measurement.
{"formula": "Li4CuTeO6", "space_group": "C2", "property": "magnetic ground state among collinear orders", "method": {"name": "r²SCAN+U (U = 3 eV on Cu)", "program": "dft", "known_error": "It can choose the wrong order, or give one to a crystal that really has none, and on three antiferromagnets of divalent Cu in our tests, r²SCAN with a U made the strongest coupling 1.3 to 1.9 times the measured one. Its competing phases and elements may have used any of our builds. Put on one zero, their energies agreed within 0.13 meV per atom in nine of ten, but about one magnetic run in fifty ended in another state."}, "notes": ["The moments are spins alone, and a site's is that within a sphere whose radius is about 0.4 of its atom's shortest bond.", "A label such as O1 counts that element's sites, in the structure's order.", "The values with spin–orbit coupling rest on a further run, with no atom moved and the spins started along c. All the others leave it out.", "In our tests on ten oxides and oxychlorides of divalent Cu, the gap in r²SCAN with a U missed measured ones by 0.4 eV on average, and was from 1.0 too narrow to 0.4 too wide."], "caution": "Some of these results are doubtful; see the notes after them.", "values": {"magnetic_order": "antiferromagnetic", "kind_of_order_is_decided_in_this_method": true, "net_moment_μB_per_formula_unit": 0.0, "site_moments_μB": {"Cu": [0.7, -0.7], "O1": [0.07, -0.07], "O3": [0.07, -0.07]}, "with_spin_orbit": {"sizes_of_spin_moments_μB": {"Cu": 0.7}}, "without_it_on_the_same_k_points": {"sizes_of_spin_moments_μB": {"Cu": 0.7}}, "list_of_orders": [{"order": "the ground state's order (spins opposed in none of the Cu–Cu pairs at 5.10 Å and all at 5.24 Å)", "energy_meV_per_magnetic_atom": -0.7}, {"order": "spins opposed in half of the Cu–Cu pairs at 5.10 Å and none at 5.24 Å", "energy_meV_per_magnetic_atom": -0.7}, {"order": "spins opposed in all of the Cu–Cu pairs at 5.10 Å and all at 5.24 Å", "energy_meV_per_magnetic_atom": -0.5}, {"order": "spins opposed in half of the Cu–Cu pairs at 5.10 Å and all at 5.24 Å", "energy_meV_per_magnetic_atom": 0.0}, {"order": "parallel spins", "energy_meV_per_magnetic_atom": 0}]}, "structure": {"cell": {"a": 5.348, "b": 8.689, "c": 5.242, "beta": 113.7}, "sites": [["Li", "2a", 0, 0, 0], ["Li", "2a", 0, 0.3232, 0], ["Li", "2a", 0, 0.6511, 0], ["Li", "2b", 0, 0.4859, 0.5], ["Cu", "2b", 0, 0.155, 0.5], ["Te", "2b", 0, 0.8174, 0.5], ["O", "4c", 0.2214, 0.981, 0.7369], ["O", "4c", 0.2262, 0.6674, 0.7533], ["O", "4c", 0.2314, 0.8174, 0.2931]], "relaxed_in": "r²SCAN+U (U = 3 eV on Cu)", "starting_structure": "a calculated one from the Open Quantum Materials Database"}, "ground_state": {"method": "r²SCAN+U", "program": "dft", "energy_above_hull_meV_per_atom": 0}, "notes_on_the_results": {"notes": ["By their coarse meshes of k-points, the list's energies can be several meV off.", "Spins are parallel out to 5.10 Å, and opposed in all of the Cu–Cu pairs at 5.24 Å and in none at 5.35 Å. The spins form alternating (001) layers, 4.8 Å apart.", "This is the lowest state found from seven collinear starts. The list's distances and energies, per Cu, are from rougher runs with fewer k-points, on the structure relaxed from parallel spins. With the full k-points, and relaxed only where that promised a gain, this state lies 0.7 meV per Cu below parallel spins. Relaxing this order promised next to no gain, so its structure is the one to which the parallel start relaxed. The list leaves out further states, from +0.3 up.", "The electrons with a U may settle in several states, and this is the lowest that a search found in this cell."]}}